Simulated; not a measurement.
{"formula": "MnFeCoGe", "space_group": "F-43m", "property": "orbital make-up of the electronic states", "method": {"name": "r²SCAN, with Löwdin's projections of the states", "program": "our DFT code", "known_error": "In our tests on 61 crystals, our DFT code and VASP agreed within 0.05 eV on a centre and 1 point on a share nine times in ten, but another choice of orbitals often changes a share by 10 to 60% of itself, and typically moves a centre by 0.1 eV, or by 0.3 for an early metal's d and 0.7 for a metal's p."}, "notes": ["Our DFT code projects the states on free atoms' orbitals, made orthogonal by Löwdin's method, and our own script averages over energy, so counts and shares are approximate.", "A shell's centre is the mean energy of the middle 80% of its filled states, over all its element's atoms, and its marks are the means around their 10% and 90% points. Its count includes its share of the bonds, so a formally empty shell has one too.", "Energies are from the Fermi level, and states are counted down to −12 eV, or −17 for Ge 4s and Ge 4p. A shell may have gaps between its marks, so its centre is a mean and needn't be a level. Weight in a distant band can pull a mark far out, and the centre too.", "Densities of states are of both spins, and are converged to about 5%, except beside narrow peaks and in dips. Those at the Fermi level are averaged over about 0.1 eV, so beside a steep edge they take in its tail.", "The rest of the states lies in shells that aren't named, such as most elements' outer s, or in no orbital, as between the atoms. Most metals' empty p shells aren't projected on, so their neighbours' counts and shares take in part of that weight.", "The remaining notes are on the crystal's structure and ground state.", "r²SCAN puts the magnetic metals Cr, Fe and Co too low in energy beside many of their compounds, so one that has been made can seem unstable, most of all where that element is among its competing phases.", "r²SCAN can give a metal moments that are too large, or that the real one lacks, and can choose the wrong order."], "structure": {"cell": {"a": 5.672}, "sites": [["Mn", "4a", 0, 0, 0], ["Fe", "4c", 0.25, 0.25, 0.25], ["Co", "4d", 0.75, 0.75, 0.75], ["Ge", "4b", 0.5, 0.5, 0.5]], "relaxed_in": "r²SCAN", "starting_structure": "a calculated one from the Materials Project"}, "values": {"filled_shells": {"Mn 3d": {"electrons_per_atom": 5.8, "centre_eV": -2.43, "lower_mark_eV": -4.7, "upper_mark_eV": -1.0}, "Fe 3d": {"electrons_per_atom": 7.1, "centre_eV": -1.63, "lower_mark_eV": -4.0, "upper_mark_eV": -0.4}, "Co 3d": {"electrons_per_atom": 8.0, "centre_eV": -1.94, "lower_mark_eV": -4.1, "upper_mark_eV": -0.6}, "Ge 4s": {"electrons_per_atom": 1.4, "centre_eV": -10.02, "lower_mark_eV": -11.3, "upper_mark_eV": -5.4}, "Ge 4p": {"electrons_per_atom": 3.2, "centre_eV": -4.58, "lower_mark_eV": -6.5, "upper_mark_eV": -1.8}}, "states_at_the_fermi_level_per_eV_per_atom": 0.48, "mean_states_per_eV_per_atom_in_ranges_from_the_fermi_level": {"−1.5 to 0 eV": 1.6, "−0.3 to 0 eV": 0.66, "0 to 0.3 eV": 0.46, "0 to 1.5 eV": 0.3}, "shares_at_the_fermi_level_percent": {"Fe 3d": 49, "Co 3d": 21, "Mn 3d": 19, "Ge 4p": 6, "the rest": 4}, "states_at_the_fermi_level_per_eV_per_atom_of_its_element": {"Mn 3d": 0.36, "Fe 3d": 0.94, "Co 3d": 0.41, "Ge 4s": 0.008, "Ge 4p": 0.12}}, "ground_state": {"method": "r²SCAN", "program": "our DFT code", "energy_above_hull_meV_per_atom": 129, "magnetic_order": "ferromagnetic"}, "notes_on_the_results": {"notes": ["Within 1.5 eV of the Fermi level the density of states, per eV and atom and averaged over about 0.1 eV, is highest (2.70) at −1.30 eV. It stays above half of that from −1.93 to −0.88 eV, which reaches beyond those 1.5 eV. Within 1.5 eV of the Fermi level it is lowest (0.20) at +1.35 eV."]}, "run_times": {"this_property": ["Our DFT code, r²SCAN single point with density of states (4 atoms, 11×11×11 k-mesh, 20×20×20 k-mesh for the density of states, spin-polarised): 45 s on 4 vCPUs (AMD EPYC)."]}}